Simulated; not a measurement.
{"formula": "InAlTe3", "space_group": "Cc", "property": "point defect", "of": {"defect": "interstitial H"}, "method": {"name": "r²SCAN+rVV10 supercell at one k-point, searched from several starting structures in PBEsol, corrected for its size, and set against HSE06's band edges", "program": "VASP 6.6.1, with our DFT code for the band edges and the permittivity, and pydefect 0.10.1 for the correction", "known_error": "Hydrogen's levels were 0.07 eV from measured ones on average in eight semiconductors; formation energies were 0.5 eV off for Schottky and Frenkel pairs, nearly all in halides, and a like calculation of neutral oxygen vacancies was 0.8 eV off."}, "notes": ["Charges from +1 to −3 were calculated, in a supercell of 50 atoms whose images lie 11.8 Å apart. There, at one mean-value k-point, away from Γ, VASP relaxed 17 defect structures with PBEsol, and then, with r²SCAN+rVV10, the best at each charge that the defect held. A relaxation stops, often at its first step in the second functional, once it is predicted to gain under 4 meV more in the first or 8 meV in the second, and that gain is counted. One that runs out of steps may have up to 50 meV left. The size correction (after Kumagai and Oba) uses a static permittivity of 10.4 to 13.3 by axis.", "H₂ is taken as no richer than at 1000 K and 1 bar, and all else is at 0 K.", "The remaining notes are on the crystal's structure and ground state.", "The gap in r²SCAN+rVV10 is typically 20 to 30% too narrow, by our tests.", "With spin–orbit coupling a gap in r²SCAN+rVV10 is usually too narrow, so it needn't be nearer the real one than the gap without."], "caution": "Some of these results are doubtful; see the notes after them.", "structure": {"cell": {"a": 7.405, "b": 13.027, "c": 7.349, "beta": 106.73}, "sites": [["In", "4a", 0, 0.2481, 0], ["Al", "4a", 0.0296, 0.4167, 0.5079], ["Te", "4a", 0.3629, 0.0712, 0.6335], ["Te", "4a", 0.3873, 0.4259, 0.6466], ["Te", "4a", 0.4001, 0.2603, 0.0996]], "relaxed_in": "r²SCAN+rVV10", "starting_structure": "a calculated one, made by putting other elements into a structure from the Materials Project or the Crystallography Open Database and relaxing it with the learned potential PET-OMat"}, "values": {"host_band_gap_eV": 1.6, "stable_charges": [1, -1], "transition_levels": [{"charges": "+1/-1", "above_valence_band_eV": 0.81, "below_conduction_band_eV": 0.8}], "formation_energy_with_fermi_level_at_valence_band_top_eV": {"+1": 0.62, "-1": 2.23, "-2": 4.4, "-3": 5.94}, "formation_energy_with_fermi_level_in_mid_gap_eV": 1.42, "growth_for_these_energies": {"favours_the_defect": "most", "chemical_potentials_from_elements_at_0_K_eV": {"H": -0.71}, "in_equilibrium_with": ["H₂ gas at 1000 K and 1 bar"]}}, "ground_state": {"method": "r²SCAN+rVV10", "program": "our DFT code", "energy_above_hull_meV_per_atom": 0, "magnetic_order": "none"}, "notes_on_the_results": {"notes": ["Aligned by the mean electrostatic potential, HSE06's valence-band top lies 0.24 eV below r²SCAN+rVV10's, and its conduction-band bottom 0.17 eV above r²SCAN+rVV10's, whose gap is 1.20 eV with the supercell's settings. These values leave out spin–orbit coupling, which narrows the ground state's gap by 0.14 eV. Unless it is said below, a deep level stays put while those edges move, so its depth changes by that edge's shift.", "The level (+1/−1) takes more than one electron at once (negative U), and there the charge 0 lies 0.75 eV higher by a hydrogen-like estimate.", "At a charge of +1, it has 1 Te at 1.74 Å. At a charge of −1, it has 2 Al at 1.72 to 1.78 Å, and one Al atom has moved 0.8 Å towards it.", "At a charge of −3 it or the atoms near it can rearrange, but the best such structure that was found misses being stable by 0.49 eV where it comes nearest: it has 2 Al at 1.76 to 1.79 Å, and one In atom has moved 1.0 Å towards it.", "At a charge of −3 at least one starting structure didn't settle, or rearranged the whole cell, and is left out.", "At a charge of −2, where it isn't stable, the last carriers may be the band's own, which only so small a cell holds near the defect. Only its likeliest places were calculated, so a lower one may have been missed. Only the nearest neighbours are listed, so longer bonds may be left out."]}, "run_times": {"this_property": ["Our DFT code, r²SCAN single point, 2 runs (10 atoms): 8 s (3×3×3 k-mesh) and 29 s (5×5×5 k-mesh) on 4 vCPUs (Intel Xeon 6975P-C).", "Our DFT code, r²SCAN single point with band energies, 2 runs (10 atoms, 3×3×3 k-mesh): 10 s (bands at 26 k-points) and 93 s (bands at 79 k-points) on 4 vCPUs (AMD EPYC).", "Our DFT code, r²SCAN single point with band energies (10 atoms, 3×3×3 k-mesh, bands at 17 k-points): 6 s on 16 vCPUs (Intel Xeon).", "Our DFT code, HSE06 single point with band energies (10 atoms, 45 k-points, bands at 4 k-points): 2.6 min on 16 vCPUs (AMD EPYC).", "Our DFT code, r²SCAN single point with band energies (10 atoms, 4×4×4 k-mesh, bands at 4 k-points): 19 s on 4 vCPUs (AMD EPYC).", "Our DFT code, r²SCAN DFPT Γ-point phonons, permittivity and Born charges with their ground state (10 atoms, 45 k-points, 5×5×5 k-mesh for the density and further k-points of its own for the field's response): 2.6 min on 16 vCPUs (AMD EPYC).", "pydefect, finite-size charge corrections, 19 runs: 2 to 3 s each on 4 vCPUs (AMD EPYC), summing to 56 s.", "Its runs, timed or not, include those on the perfect crystal, and any on an element, but not those behind its hull of competing phases."]}}